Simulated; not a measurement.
{"formula": "ScMgAl", "space_group": "P6_3/mmc", "property": "relaxed structure and formation energy", "method": {"name": "r²SCAN", "program": "dft", "known_error": "On alloys and other crystals with few anions or none in our tests, it missed measured formation enthalpies by 0.05 eV per atom and volumes by 1.5% on average. Its competing phases and elements may have used any of our builds. Put on one zero, their energies agreed within 0.13 meV per atom in nine of ten, but about one magnetic run in fifty ended in another state."}, "notes": ["A learned potential took the relaxation's first steps, and DFT finished it. No distortion of lower symmetry was looked for, except any that an order of spins or orbitals brings, so the crystal may be unstable against one.", "The hull is built from a list of measured and predicted phases of these elements, in the same method. Most of those were relaxed by a learned potential and then loosely by DFT, which in a few left the potential's cell as it was.", "In our tests the cohesive energies of 22 transition metals missed by 0.4 eV per atom on average, and a compound carries its elements' errors in proportion.", "The states at the Fermi level are averaged over about 0.1 eV.", "The formation energy is relative to hcp Sc (ferromagnetic in r²SCAN, unlike the real metal; the moments lower that metal by about 40 meV per Sc atom), hcp Mg and fcc Al."], "structure": {"cell": {"a": 4.853, "c": 5.902}, "sites": [["Sc", "2c", "1/3", "2/3", 0.25], ["Mg", "2a", 0, 0, 0], ["Al", "2d", "1/3", "2/3", 0.75]], "relaxed_in": "r²SCAN", "before_relaxation": {"source": "a calculated one from the Alexandria database", "space_group": "P6_3/mmc", "cell": {"a": 4.867, "c": 5.923}, "sites": [["Sc", "2c", "1/3", "2/3", 0.25], ["Mg", "2a", 0, 0, 0], ["Al", "2d", "1/3", "2/3", 0.75]]}}, "values": {"formation_energy_eV_per_atom": -0.285, "energy_above_hull_meV_per_atom": 34, "cohesive_energy_eV_per_atom": 3.4, "band_gap_eV": 0.0, "states_at_fermi_level_per_eV_per_atom": 0.28, "unenhanced_sommerfeld_coefficient_mJ_per_K2_per_mol_of_atoms": 0.66, "density_g_per_cm3": 2.66, "volume_Å3_per_atom": 20.06, "magnetic_order": "none", "dimensions_of_bonding": 3, "is_polar": false, "nearest_neighbours_Å": {"Sc–Al": 2.8, "Mg–Mg": 2.95}, "neighbours": {"Sc": "5 Al (3 at 2.80 and 2 at 2.95 Å) and 6 Mg at 3.17 Å", "Mg": "2 Mg at 2.95 Å, 6 Sc at 3.17 Å and 6 Al at 3.17 Å", "Al": "5 Sc (3 at 2.80 and 2 at 2.95 Å) and 6 Mg at 3.17 Å"}, "lowest_mixture_of_other_formulas": [{"formula": "ScAl", "space_group": "Pbam", "share_of_atoms": 0.667, "formation_energy_eV_per_atom": -0.479, "structure_is_from": "OQMD"}, {"formula": "Mg", "share_of_atoms": 0.333}], "energy_above_that_mixture_meV_per_atom": 34}, "notes_on_the_results": {"notes": ["Another structure of this formula, one built by analogy with a form of YMgAl, in space group P-62m, lies 43 meV per atom above the crystal.", "No lower state came from starting with parallel spins.", "Its electrons could fill whole bands, but these overlap the next by at least 1.84 eV."]}, "run_times": {"relaxation_and_ground_state": ["The learned potential PET-MAD, first guess at the structure, which DFT may not use (6 atoms): 11 s on 4 vCPUs (AMD EPYC).", "r²SCAN single point, 5 runs (6 atoms): from 8 s (384 k-points, light settings) to 16 s (384 k-points, spin-polarised, light settings) on 4 vCPUs (Intel Xeon), summing to 53 s.", "r²SCAN relaxation (6 atoms, 448 k-points, 5 steps): 20 s on 4 vCPUs (Intel Xeon).", "r²SCAN single point with band energies (6 atoms, 448 k-points, bands at 162 k-points): 12 s on 4 vCPUs (Intel Xeon).", "Together these used 6.4 vCPU-minutes."]}}